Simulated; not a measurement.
{"formula": "Y6AsP2S3", "space_group": "C2/m", "property": "relaxed structure and formation energy", "method": {"name": "r²SCAN", "program": "dft", "known_error": "On compounds other than oxides and halides in our tests, it missed measured formation enthalpies by 0.06 eV per atom and volumes by 1.6% on average. Its competing phases and elements may have used one too. Put on one zero, their energies agreed within 0.13 meV per atom in nine of ten, but about one magnetic run in fifty ended in another state."}, "notes": ["A learned potential took the relaxation's first steps, and DFT finished it. No distortion of lower symmetry was looked for, except any that an order of spins or orbitals brings, so the crystal may be unstable against one.", "The hull is built from a list of measured and predicted phases of these elements, in the same method. Most of those were relaxed by a learned potential and then loosely by DFT, which in a few left the potential's cell as it was.", "In our tests the cohesive energies of 22 transition metals missed by 0.4 eV per atom on average, and a compound carries its elements' errors in proportion.", "The states at the Fermi level are averaged over about 0.1 eV.", "A label such as Y1 counts that element's sites, in the structure's order.", "The formation energy is relative to hcp Y (ferromagnetic in r²SCAN, unlike the real metal; the moments lower that metal by about 40 meV per Y atom), black As (not its usual form), black P (measured enthalpies usually start from red P or else from white P, which lies higher) and orthorhombic S₈.", "Our list of phases has no other structure of this formula, so none was compared."], "values": {"formation_energy_eV_per_atom": -2.118, "energy_above_hull_meV_per_atom": 4, "cohesive_energy_eV_per_atom": 5.72, "band_gap_eV": 0.0, "states_at_fermi_level_per_eV_per_atom": 0.32, "unenhanced_sommerfeld_coefficient_mJ_per_K2_per_mol_of_atoms": 0.75, "density_g_per_cm3": 4.74, "volume_Å3_per_atom": 22.36, "magnetic_order": "none", "dimensions_of_bonding": 3, "is_polar": false, "nearest_neighbours_Å": {"Y–P": 2.78, "Y–S": 2.81, "Y–As": 2.83}, "neighbours": {"Y1": "2 P at 2.78 Å, 3 S (1 at 2.81 and 2 at 2.86 Å) and 1 As at 2.83 Å [YP₂S₃As octahedron]", "Y2": "3 P at 2.78 Å and 3 S (2 at 2.85 and 1 at 2.86 Å) [YP₃S₃ octahedron]", "Y3": "1 P at 2.78 Å, 3 S (2 at 2.81 and 1 at 2.85 Å) and 2 As at 2.83 Å [YPS₃As₂ octahedron]", "As": "6 Y at 2.83 Å", "P": "6 Y at 2.78 Å", "S1 and S2": "6 Y at 2.81 to 2.86 Å"}, "shortest_distances_of_other_pairs_Å": {"Y–Y": 3.87}, "lowest_mixture_of_other_formulas": [{"formula": "Y2PS", "space_group": "R-3m", "share_of_atoms": 0.5, "formation_energy_eV_per_atom": -2.142, "structure_is_from": "the Materials Project"}, {"formula": "Y3As2S", "space_group": "Immm", "share_of_atoms": 0.25, "formation_energy_eV_per_atom": -2.009, "structure_is_from": "Alexandria"}, {"formula": "Y3PS2", "space_group": "Immm", "share_of_atoms": 0.25, "formation_energy_eV_per_atom": -2.194, "structure_is_from": "Alexandria"}], "energy_above_that_mixture_meV_per_atom": 4}, "structure": {"cell": {"a": 17.364, "b": 3.983, "c": 7.967, "beta": 103.14}, "sites": [["Y", "4i", 0.1676, 0, 0.0915], ["Y", "4i", 0.169, 0, 0.5784], ["Y", "4i", 0.4975, 0, 0.7473], ["As", "2a", 0, 0, 0], ["P", "4i", 0.3331, 0, 0.6662], ["S", "2c", 0, 0, 0.5], ["S", "4i", 0.334, 0, 0.1665]], "relaxed_in": "r²SCAN", "before_relaxation": {"source": "a calculated one from the Alexandria database", "space_group": "C2/m", "cell": {"a": 17.405, "b": 3.992, "c": 7.977, "beta": 103.24}, "sites": [["Y", "4i", 0.168, 0, 0.0917], ["Y", "4i", 0.1692, 0, 0.5784], ["Y", "4i", 0.4974, 0, 0.7466], ["As", "2a", 0, 0, 0], ["P", "4i", 0.3331, 0, 0.6662], ["S", "2c", 0, 0, 0.5], ["S", "4i", 0.3342, 0, 0.1666]]}}, "notes_on_the_results": {"notes": ["Through its 1 As, 2 P and 3 S, Y1 shares edges with 12 Y, and corners with 6 Y (Y–P/S/As–Y 178 to 180°). Through its 3 P and 3 S, Y2 shares edges with 12 Y, and corners with 6 Y (Y–P/S–Y 178 to 180°). Through its 2 As, 1 P and 3 S, Y3 shares edges with 12 Y, and corners with 6 Y (Y–P/S/As–Y 178 to 180°).", "No lower state came from starting with parallel spins."]}, "run_times": {"relaxation_and_ground_state": ["The learned potential PET-MAD, first guess at the structure, which DFT may not use (12 atoms): 15 s on 4 vCPUs (Intel Xeon).", "r²SCAN single point, 2 runs (12 atoms): 15 s (135 k-points, light settings) and 18 s (36 k-points, spin-polarised) on 4 vCPUs (AMD EPYC).", "r²SCAN single point, 3 runs (12 atoms): from 9 s (135 k-points, spin-polarised, light settings) to 13 s (405 k-points) on 16 vCPUs (AMD EPYC), summing to 32 s.", "r²SCAN relaxation (12 atoms, 160 k-points, 4 steps): 12 s on 16 vCPUs (AMD EPYC).", "r²SCAN single point with band energies (12 atoms, 200 k-points, bands at 282 k-points): 17 s on 16 vCPUs (AMD EPYC).", "Together these used 19 vCPU-minutes."]}}